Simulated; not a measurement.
{"formula": "Na4LiBi5", "space_group": "P4/mmm", "property": "orbital make-up of the electronic states", "method": {"name": "r²SCAN+rVV10, with Löwdin's projections of the states", "program": "our DFT code", "known_error": "In our tests on 61 crystals, our DFT code and VASP agreed within 0.05 eV on a centre and 1 point on a share nine times in ten, but another choice of orbitals often changes a share by 10 to 60% of itself, and typically moves a centre by 0.1 eV, or by 0.3 for an early metal's d and 0.7 for a metal's p."}, "notes": ["Our DFT code projects the states on free atoms' orbitals, made orthogonal by Löwdin's method, and our own script averages over energy, so counts and shares are approximate.", "A shell's centre is the mean energy of the middle 80% of its filled states, over all its element's atoms, and its marks are the means around their 10% and 90% points. Its count includes its share of the bonds, so a formally empty shell has one too.", "Energies are from the Fermi level, and states are counted down to −17 eV. A shell may have gaps between its marks, so its centre is a mean and needn't be a level. Weight in a distant band can pull a mark far out, and the centre too.", "Densities of states are of both spins, and are converged to about 5%, except beside narrow peaks and in dips. Those at the Fermi level are averaged over about 0.1 eV, so beside a steep edge they take in its tail.", "The rest of the states lies in shells that aren't named, such as most elements' outer s, or in no orbital, as between the atoms. Most metals' empty p shells aren't projected on, so their neighbours' counts and shares take in part of that weight.", "These states are calculated without spin–orbit coupling, which would split Bi 6p."], "values": {"filled_shells": {"Bi 6s": {"electrons_per_atom": 1.9, "centre_eV": -10.67, "lower_mark_eV": -12.0, "upper_mark_eV": -7.1}, "Bi 6p": {"electrons_per_atom": 3.7, "centre_eV": -2.22, "lower_mark_eV": -4.5, "upper_mark_eV": -0.5}}, "states_at_the_fermi_level_per_eV_per_atom": 0.32, "mean_states_per_eV_per_atom_in_ranges_from_the_fermi_level": {"−1.5 to 0 eV": 0.42, "−0.3 to 0 eV": 0.36, "0 to 0.3 eV": 0.31, "0 to 1.5 eV": 0.26}, "shares_at_the_fermi_level_percent": {"Bi 6p": 90, "Bi 6s": 5, "the rest": 5}, "states_at_the_fermi_level_per_eV_per_atom_of_its_element": {"Bi 6s": 0.031, "Bi 6p": 0.58}}, "structure": {"cell": {"a": 3.373, "c": 23.613}, "sites": [["Na", "2g", 0, 0, 0.1922], ["Na", "2g", 0, 0, 0.3975], ["Li", "1a", 0, 0, 0], ["Bi", "1d", 0.5, 0.5, 0.5], ["Bi", "2h", 0.5, 0.5, 0.0883], ["Bi", "2h", 0.5, 0.5, 0.2949]], "relaxed_in": "r²SCAN+rVV10", "starting_structure": "a calculated one from the Alexandria database"}, "ground_state": {"method": "r²SCAN+rVV10", "program": "our DFT code", "energy_above_hull_meV_per_atom": 3, "magnetic_order": "none"}, "notes_on_the_results": {"notes": ["Within 1.5 eV of the Fermi level the density of states, per eV and atom and averaged over about 0.1 eV, is highest (0.50) at the lower end of that range. Within 1.5 eV of the Fermi level it is lowest (0.21) at the upper end of that range."]}, "run_times": {"this_property": ["Our DFT code, r²SCAN+rVV10 single point with density of states (10 atoms, 363 k-points, 1,083-point k-mesh for the density of states): 20 s on 16 vCPUs (Intel Xeon)."]}}